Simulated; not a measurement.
{"title": "Further dissociation, on bare amorphous InGaZnO₄: first Hf(NMe₂)₄ dissociates at its bond to NMe₂; and in this step the fragment gives NMe₂ to the face", "sort": "further dissociation", "process": "Steps of this sort occur in chemical vapour and atomic layer deposition. These molecules and this surface are one of many combinations that were calculated for comparison, and need not be a working process.", "equation": "Hf(NMe₂)₃* → Hf(NMe₂)₂* + NMe₂*", "notation": "A star marks what is bound to the surface. NMe₂ is dimethylamido.", "surface": "bare amorphous InGaZnO₄, carrying the product of Hf(NMe₂)₄ → Hf(NMe₂)₃* + NMe₂*. Its Hf atom is bonded to two O of the face's own", "molecules": ["Hf(NMe₂)₄, tetrakis(dimethylamido)hafnium (TDMAH)"], "series": [{"series": "on several surfaces: first Hf(NMe₂)₄ dissociates at its bond to NMe₂; and in this step the fragment gives NMe₂ to the face", "what_changes": "the surface", "here": "bare amorphous InGaZnO₄"}, {"series": "on bare amorphous InGaZnO₄: first HfL₄ dissociates at its bond to L; and in this step the fragment gives L to the face", "what_changes": "the ligand L", "here": "NMe₂"}, {"series": "on bare amorphous InGaZnO₄: Hf(NMe₂)₄ loses one NMe₂ after another, the first as it arrives from the gas", "what_changes": "the number of ligands already lost", "here": 1}], "method": {"slab": "The slab was cut from a glass that the learned potential PET-MAD-S 1.6 quenched from the melt, and that r²SCAN+rVV10 relaxed to zero stress. Its lower part is held, and carries three split water molecules. That potential placed the water, and annealed the slab, and r²SCAN+rVV10 then chose among several forms. This is one patch of 1.2 nm² of one glass, whose sites differ from each other and from other patches'. For this record DFT relaxed all but the 49 held atoms of the slab's 130 (Ga₁₂HfIn₁₂Zn₁₂C₈H₃₀N₄O₅₁), in a periodic cell of 10.83 by 10.76 Å at 88° (1.16 nm²) that is 27.5 Å high.", "dft": "Plane-wave PAW DFT in our DFT code, with a cutoff of 540 eV (around which the plane waves fade out), the Γ point alone, Gaussian smearing of 0.01 eV and a dipole correction. Structures were converged on r²SCAN+rVV10's own forces, to 0.03 eV/Å unless a doubt says otherwise, by our optimiser, in which a learned potential only chooses the next point. Each energy is then a single point with a search for lower electronic states, magnetic ones included. The values in HSE06-D3(BJ), rev-vdW-DF2 and RPBE are such single points on r²SCAN+rVV10's structures, and not those methods' own minima or saddles. RPBE has no dispersion term, so can put a state that dispersion binds, as it does a large adsorbed molecule, far too high.", "search": "Paths were searched with the potential PET-MAD (PET-MAD-S 1.6, learned from r²SCAN without spin), with D3(BJ) added. From 12 choices of reacting atoms it relaxed 209 poses with the bonds half made, tried to climb from 36 of them to saddles, and drove the bonds from 20 other starts, and found 9 paths, repeats included. The choices were of these sorts: towards a Zn atom bonded to one N and two O, with the Hf brought to an O atom bonded to two Ga and one Zn; towards a Zn atom bonded to one N and two O, with the Hf brought to an O atom bonded to two In and one Zn; towards a Ga atom bonded to four O, with the Hf brought to an O atom bonded to two Ga and one Zn; towards a Ga atom bonded to four O, with the Hf brought to an O atom bonded to two In and one Zn; towards an In atom bonded to one N and three O, with the Hf brought to an O atom bonded to two Ga and one Zn; towards an In atom bonded to one N and three O, with the Hf brought to an O atom bonded to two In and one Zn; towards a Zn atom bonded to three O, with the Hf brought to an O atom bonded to two Ga and one Zn; towards a Zn atom bonded to three O, with the Hf brought to an O atom bonded to two In and one Zn. A second learned potential made 170 further searches for saddles. The path that is given began as the second potential's proposal. 6 of the lowest paths were then tried in DFT. The record gives one that runs downhill from the gas if there is one, and otherwise the lowest, preferring those without side reactions. Each saddle has a negative curvature in DFT, and was followed down on both sides. A lower path, or another reaction altogether, may exist.", "zero_point_terms": "They are harmonic, from the vibrations of 18 atoms at and around the reacting bonds, with all the others held. Each is for r²SCAN+rVV10's own states, and needn't suit a method whose value is between others. ", "warnings": "The optimiser's points go through the program's interface for dynamics, which can warn of a trajectory's energy whenever the search jumps to an unrelated structure. A real change of electronic state at a given structure shows against its single point, and is then listed as a doubt."}, "known_errors": ["This sort of step hasn't been checked against measurements. Where 17 of our saddles' energies from the gas were set against experiments, mostly for small molecules on silicon and metals, r²SCAN+rVV10 was off by 0.38 eV on average (70% of their mean size), and too low in 16. On the same structures the error was 0.30 eV (55%) in rev-vdW-DF2, 0.28 eV (51%) in RPBE.", "In 97 random steps of this kind, searched with one potential, a second search with twice the tries found a path more than 0.1 eV lower, or one with no barrier, in 16, where barriers averaged 0.9 eV. Three slower ones hadn't ended, and neither search can find a mechanism that wasn't among its routes.", "On our structures, mostly of non-metals, VASP's single points repeated 133 of r²SCAN+rVV10's barriers to 0.008 eV on average (1% of their mean size), and 159 reaction energies to 0.012 eV (1%). A finer k-mesh moved such values by under 0.01 eV on average (under 1%), and by 0.17 eV at most.", "Energies are electronic ones, extrapolated to no smearing, with no zero-point, thermal or entropy terms and no spin–orbit coupling. They hold for this slab and coverage, and the slab's size wasn't varied for this case."], "doubts": ["Some of these results are doubtful; see the notes after them."], "reacting_bonds": {"site_and_mechanism": "towards a Ga atom bonded to four O, with the Hf brought to an O atom bonded to two Ga and one Zn (as the search began, since a pair that it drew together doesn't meet on the path)", "bonds_to_form": ["N114–Ga65"], "bonds_to_break": ["Hf94–N114"], "pairs_that_the_search_drew_together": ["Hf94–O78"]}, "outcome": "Three saddles were found on the path.", "values": [{"quantity": "barrier", "definition": "The energy of saddle 3 less that of intermediate 2. It's the path's largest rise from a minimum to a later saddle.", "eV": {"r²SCAN+rVV10": 0.92, "HSE06-D3(BJ)": 0.96, "rev-vdW-DF2": 1.01, "RPBE": 1.08}, "agreement": "The slab's 3 methods with dispersion span 0.09 eV, or 10% of r²SCAN+rVV10's value.", "zero_point_term_to_add_eV": {"r²SCAN+rVV10": -0.01}}, {"quantity": "reverse barrier, out of an earlier well", "definition": "The energy of saddle 2 less that of intermediate 2. It's the largest such rise on the way back from the path's end. Intermediate 2 comes before the step's own change is complete, and from the path's end back to it the largest rise is only 0.36 eV in r²SCAN+rVV10.", "eV": null, "withheld_because": ["The largest rise on the way back undoes a change that came before the step's own saddle, so it isn't the equation's reverse."]}, {"quantity": "reaction energy"}, {"quantity": "reaction energy to the lowest product found"}], "notes": ["No rate is given, since the barrier or the vibrations that were calculated don't support one."], "states": {"about": "All of these are r²SCAN+rVV10's, unless a key names another method. An atom's number is its place in the cell, and a bonded neighbour is any atom within about 1.3 times the sum of the covalent radii, which at a saddle can be a mere contact. Energies count from the surface before the step, with any arriving gas far away. An imaginary wavenumber is from DFT's curvature along a direction that the optimiser's model gave, so its size is a lower limit. A slab's gap and edges are those of the whole thin slab at its k-points, surface states and underside included, so they aren't the material's own. The dipole is the whole cell's, and is positive where its positive end is on top.", "in_order": [{"state": "the surface before the step", "is": "a minimum", "energy_eV": 0.0, "lengths_Å": {"N114–Ga65": 4.61, "Hf94–N114": 2.28, "Hf94–O78": 4.17}, "bonded_neighbours_Å": {"Ga65": "O76 1.77, O53 1.84, O77 1.90, O54 1.90", "O78": "Ga83 1.85, Ga58 1.88, Zn60 1.88", "Hf94": "O66 1.89, O61 2.18, N123 2.06, N96 2.26, N114 2.28", "N114": "C115 1.48, C113 1.49, Hf94 2.28, In63 2.30"}, "bader_charges_e": {"Ga65": 1.93, "O78": -1.31, "Hf94": 2.54, "N114": -1.21}, "gap_eV": {"r²SCAN+rVV10": 1.11, "HSE06-D3(BJ)": 2.08}, "band_edges_from_the_vacuum_eV": {"r²SCAN+rVV10": {"highest_filled": -4.86, "lowest_empty": -3.75}, "HSE06-D3(BJ)": {"highest_filled": -5.52, "lowest_empty": -3.44}}, "dipole_e_Å": -0.2}, {"state": "the path's start", "is": "a minimum", "energy_eV": 0.01, "lengths_Å": {"N114–Ga65": 4.58, "Hf94–N114": 2.28, "Hf94–O78": 4.18}}, {"state": "saddle 1", "is": "a saddle", "energy_eV": 0.55, "lengths_Å": {"N114–Ga65": 4.54, "Hf94–N114": 2.41, "Hf94–O78": 4.02}, "angles_deg": {"Hf94–N114–Ga65": 102}, "imaginary_wavenumber_per_cm": 80, "bonded_neighbours_Å": {"Ga65": "O76 1.77, O53 1.84, O77 1.89, O54 1.89", "O78": "Ga83 1.86, Ga58 1.88, Zn60 1.89", "Hf94": "O66 1.91, O61 2.00, N123 2.07, N96 2.36, N114 2.41", "N114": "C115 1.48, C113 1.49, In63 2.27, Hf94 2.41"}, "bader_charges_e": {"Ga65": 1.93, "O78": -1.31, "Hf94": 2.54, "N114": -1.19}, "gap_eV": {"r²SCAN+rVV10": 1.14, "HSE06-D3(BJ)": 2.09}, "dipole_e_Å": -0.19, "other_bonds_since_the_reactants": "O61–Zn73 parted"}, {"state": "intermediate 1", "is": "a minimum", "energy_eV": 0.5, "lengths_Å": {"N114–Ga65": 4.56, "Hf94–N114": 2.45, "Hf94–O78": 4.01}, "other_bonds_since_the_reactants": "Zn73–O82 formed, and O61–Zn73 parted"}, {"state": "saddle 2", "is": "a saddle", "energy_eV": 0.59, "lengths_Å": {"N114–Ga65": 4.53, "Hf94–N114": 2.46, "Hf94–O78": 3.94}, "angles_deg": {"Hf94–N114–Ga65": 107}, "imaginary_wavenumber_per_cm": 63, "bonded_neighbours_Å": {"Ga65": "O76 1.79, O53 1.83, O77 1.89, O54 1.90", "O78": "Ga83 1.87, Ga58 1.87, Zn60 1.89", "Hf94": "O66 1.91, O61 1.96, N123 2.07, N96 2.41, N114 2.46", "N114": "C115 1.48, C113 1.48, In63 2.25, Hf94 2.46"}, "bader_charges_e": {"Ga65": 1.93, "O78": -1.31, "Hf94": 2.54, "N114": -1.19}, "gap_eV": {"r²SCAN+rVV10": 0.9, "HSE06-D3(BJ)": 1.85}, "dipole_e_Å": -0.22, "other_bonds_since_the_reactants": "Zn73–O82 formed, and O61–Zn73 and O69–Zn73 parted"}, {"state": "intermediate 2", "is": "a minimum", "energy_eV": -0.63, "lengths_Å": {"N114–Ga65": 4.34, "Hf94–N114": 2.61, "Hf94–O78": 3.91}, "bonded_neighbours_Å": {"Ga65": "O76 1.81, O53 1.83, O77 1.88, O54 1.88", "O78": "Ga58 1.85, Ga83 1.85, Zn60 1.88", "Hf94": "O66 1.92, O61 1.93, N123 2.07, N96 2.36, N114 2.61", "N114": "C115 1.48, C113 1.49, In63 2.28, Hf94 2.61"}, "bader_charges_e": {"Ga65": 1.94, "O78": -1.3, "Hf94": 2.54, "N114": -1.18}, "gap_eV": {"r²SCAN+rVV10": 1.41, "HSE06-D3(BJ)": 2.34}, "dipole_e_Å": -0.08, "other_bonds_since_the_reactants": "Zn62–N105, Zn73–O76, Zn73–O82 and O80–Ga81 formed, and O61–Zn73, O69–Zn73 and O79–Ga81 parted"}, {"state": "saddle 3", "is": "a saddle", "energy_eV": 0.29, "lengths_Å": {"N114–Ga65": 3.11, "Hf94–N114": 4.09, "Hf94–O78": 3.8}, "angles_deg": {"Hf94–N114–Ga65": 121}, "imaginary_wavenumber_per_cm": 98, "bonded_neighbours_Å": {"Ga65": "O53 1.82, O76 1.87, O77 1.88, O54 1.92", "O78": "Ga58 1.85, Ga83 1.85, Zn60 1.90", "Hf94": "O66 1.91, O61 1.94, N123 2.04, N96 2.18, H117 2.30", "N114": "C113 1.43, C115 1.44, In63 2.09"}, "bader_charges_e": {"Ga65": 1.91, "O78": -1.31, "Hf94": 2.5, "N114": -1.24}, "gap_eV": {"r²SCAN+rVV10": 0.74, "HSE06-D3(BJ)": 1.63}, "dipole_e_Å": 0.04, "other_bonds_since_the_reactants": "In31–O76, Zn62–N105, Zn73–O76, Zn73–O82, O80–Ga81 and Hf94–H117 formed, and O61–Zn73, Zn62–O80 and O79–Ga81 parted"}, {"state": "the path's end", "is": "a minimum", "energy_eV": -0.07, "lengths_Å": {"N114–Ga65": 2.08, "Hf94–N114": 4.47, "Hf94–O78": 3.78}, "bonded_neighbours_Å": {"Ga65": "O53 1.85, O77 1.91, O54 1.96, O76 2.11, N114 2.08", "O78": "Ga58 1.85, Ga83 1.85, Zn60 1.90", "Hf94": "O66 1.90, O61 1.93, N123 2.04, N96 2.16, C95 2.84, C122 2.86", "N114": "C113 1.46, C115 1.46, Ga65 2.08, In63 2.20"}, "bader_charges_e": {"Ga65": 1.9, "O78": -1.31, "Hf94": 2.49, "N114": -1.2}, "gap_eV": {"r²SCAN+rVV10": 1.78, "HSE06-D3(BJ)": 2.86}, "dipole_e_Å": 0.2, "other_bonds_since_the_reactants": "In31–O76, Zn62–N105, In63–O72, Zn73–O76, Zn73–O82 and O80–Ga81 formed, and O61–Zn73, Zn62–O80 and O79–Ga81 parted"}]}, "structures": {"about": "Positions in Å of the reacting groups and the atoms that hold them, with the vacuum along +z. The slab is periodic in its plane, so two bonded atoms may be printed a cell apart. The minima and saddles are r²SCAN+rVV10's.", "the path's start": "O53 4.31 4.61 13.63; O54 4.40 1.69 13.91; Ga58 7.13 7.56 13.17; Zn60 3.64 -2.06 14.21; O61 2.49 -1.72 15.83; In63 2.16 2.45 16.49; Ga65 4.73 3.31 14.87; O66 5.28 -1.44 16.83; O76 3.95 3.36 16.45; O77 6.60 2.96 14.94; O78 5.50 -2.17 14.05; Ga83 6.52 -1.63 15.51; Hf94 3.60 -1.32 17.67; C95 3.77 6.42 17.54; N96 2.52 -3.27 18.01; C113 3.09 1.50 19.01; N114 2.53 0.68 17.90; C115 1.19 0.19 18.30; H117 3.15 0.93 19.94; C122 5.67 -0.93 19.90; N123 4.28 -1.27 19.62", "saddle 1": "O53 4.30 4.59 13.61; O54 4.39 1.67 13.89; Ga58 7.13 7.57 13.20; Zn60 3.62 -2.04 14.22; O61 2.53 -1.74 15.87; In63 2.18 2.48 16.49; Ga65 4.73 3.28 14.83; O66 5.41 -1.42 16.97; O76 4.02 3.30 16.45; O77 6.59 2.97 14.92; O78 5.51 -2.13 14.07; Ga83 6.53 -1.58 15.53; Hf94 3.59 -1.44 17.54; C95 4.50 6.41 16.54; N96 3.24 -3.78 17.56; C113 3.18 1.40 18.98; N114 2.53 0.70 17.84; C115 1.17 0.31 18.27; H117 3.23 0.77 19.86; C122 4.84 -1.34 20.26; N123 3.57 -1.61 19.60", "saddle 2": "O53 4.28 4.63 13.53; O54 4.35 1.70 13.94; Ga58 7.16 7.57 13.20; Zn60 3.68 -2.05 14.19; O61 2.61 -1.77 15.82; In63 2.22 2.36 16.42; Ga65 4.70 3.37 14.78; O66 5.49 -1.45 16.97; O76 3.80 3.61 16.30; O77 6.55 3.01 14.94; O78 5.56 -2.12 14.07; Ga83 6.61 -1.59 15.52; Hf94 3.65 -1.60 17.48; C95 4.89 6.39 16.34; N96 3.56 -4.01 17.37; C113 3.51 1.32 18.84; N114 2.70 0.64 17.79; C115 1.36 0.38 18.36; H117 3.61 0.68 19.72; C122 4.73 -1.64 20.25; N123 3.48 -1.82 19.53", "saddle 3": "O53 4.32 4.54 13.18; O54 4.28 1.81 13.97; Ga58 7.18 7.55 13.13; Zn60 3.70 -2.15 14.15; O61 2.74 -1.75 15.86; In63 2.04 2.88 16.16; Ga65 4.65 3.56 14.67; O66 5.64 -1.95 17.05; O76 3.30 4.53 15.53; O77 6.43 3.04 15.00; O78 5.59 -2.33 14.14; Ga83 6.63 -1.70 15.53; Hf94 3.79 -2.00 17.47; C95 5.00 5.91 17.56; N96 3.41 -4.12 17.85; C113 4.43 0.93 16.90; N114 3.65 2.08 17.22; C115 4.04 2.61 18.51; H117 4.39 0.20 17.74; C122 4.45 -1.63 20.26; N123 3.39 -1.26 19.33", "the path's end": "O53 4.30 4.36 13.24; O54 4.31 1.73 13.90; Ga58 7.15 7.56 13.13; Zn60 3.69 -2.09 14.12; O61 2.71 -1.69 15.83; In63 1.89 3.09 15.97; Ga65 4.58 3.44 14.82; O66 5.60 -1.64 17.03; O76 3.12 4.85 15.39; O77 6.44 3.04 15.00; O78 5.58 -2.31 14.16; Ga83 6.62 -1.61 15.52; Hf94 3.75 -1.86 17.44; C95 5.08 6.25 17.17; N96 3.50 -3.99 17.78; C113 4.37 1.13 16.63; N114 3.92 2.51 16.57; C115 4.22 3.13 17.86; H117 3.98 0.66 17.55; C122 4.39 -1.27 20.16; N123 3.33 -0.95 19.22"}, "notes_on_the_results": {"doubts": ["By intermediate 2, Zn62–N105 and O80–Ga81 formed, and O79–Ga81 parted too. The equation doesn't show that, and the energies include it.", "By saddle 3, Zn62–O80 parted too. The equation doesn't show that, and the energies include it."]}, "run_times": ["search for the lowest product with the learned potential PET-MAD and D3(BJ), 2 runs (130 atoms): 778 to 1,150 s each on 16 vCPUs (AMD EPYC).", "first guesses at the step's saddles with the learned potential PET-MAD and D3(BJ), 2 runs (130 atoms): 683 to 987 s each on 16 vCPUs (AMD EPYC).", "relaxations with a learned potential, and not DFT, 2 runs (130 atoms): 52 to 72 s each on one shared H100.", "checks of the proposed structures with the learned potential PET-MAD and D3(BJ), 3 runs (130 atoms): 21 to 212 s each on 8 vCPUs (AMD EPYC).", "r²SCAN+rVV10 relaxation in our DFT code, with the learned potential PET-MAD choosing the steps, 11 runs (93 to 130 atoms): 37 to 261 s each on 16 vCPUs (AMD EPYC, Intel Xeon).", "r²SCAN+rVV10 single point in our DFT code, with a search for lower electronic states, 18 runs (93 to 130 atoms): 77 to 332 s each on 16 vCPUs (AMD EPYC, Intel Xeon, Intel Xeon 6975P-C).", "r²SCAN+rVV10 relaxation of a molecule in our DFT code, with the learned potential PET-MAD choosing the steps (37 atoms): 97 s on 16 vCPUs (AMD EPYC).", "r²SCAN+rVV10 single point of a molecule in our DFT code, with a search for lower electronic states (37 atoms): 53 s on 16 vCPUs (AMD EPYC).", "search for the step's paths with the learned potential PET-MAD and D3(BJ) (130 atoms): 5,627 s on 16 vCPUs (Intel Xeon).", "searches for saddles and their ends with a learned potential, and not DFT, 3 runs (130 atoms): 37 to 573 s each on one shared H100.", "turning groups about their bonds, with no energies: 3 s on 4 vCPUs (AMD EPYC).", "r²SCAN+rVV10 search for saddles and their ends in our DFT code, with the learned potential PET-MAD choosing the steps (130 atoms): 2,257 s on 16 vCPUs (AMD EPYC).", "rev-vdW-DF2 single point in our DFT code, with a search for lower electronic states, 2 runs (130 atoms): 69 to 127 s each on 16 vCPUs (Intel Xeon).", "RPBE single point in our DFT code, with a search for lower electronic states, 2 runs (130 atoms): 67 to 87 s each on 16 vCPUs (AMD EPYC, Intel Xeon).", "HSE06-D3(BJ) single point in our DFT code, with a search for lower electronic states, 2 runs (130 atoms): 16 to 19 s each on one H100.", "rev-vdW-DF2 single points on 5 structures in our DFT code, with a search for lower electronic states (130 atoms): 473 s on 16 vCPUs (Intel Xeon).", "RPBE single points on 5 structures in our DFT code, with a search for lower electronic states (130 atoms): 179 s on 16 vCPUs (AMD EPYC).", "HSE06-D3(BJ) single points on 5 structures in our DFT code, with a search for lower electronic states (130 atoms): 76 s on one H100.", "r²SCAN+rVV10 force constants by finite differences in our DFT code, 6 runs (130 atoms): 1,184 to 2,053 s each on 16 vCPUs (AMD EPYC, Intel Xeon)."]}